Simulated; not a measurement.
{"what": "The least recoil energy that knocks H₃O off a surface, as in sputtering and in the ion step of plasma atomic layer etching", "surface": "bare monoclinic HfO₂(-111), then modified (added HBr: 14 in the cell, or 10.7 per nm²)", "kick": "It's given to the group H₃O, led by its O, along the outward normal. All its atoms get the same velocity, whereas a real collision usually hits one. Of a recoil of the O alone, only 84% would be the motion of the group as a whole, so its threshold could be quite different.", "series": "Other records change the material, its ending, the modifier, its coverage, the kicked atoms or the angle.", "method": "Born–Oppenheimer molecular dynamics in plane-wave PAW DFT, with r²SCAN in VASP, a cutoff of 400 eV and no dipole correction. It has Γ alone, Gaussian smearing of 0.08 eV, whose free energy it follows, and the PAW files Br, H, Hf_pv and O.", "search": "The kicked atoms are given one common velocity, and the rest start still, at 0 K. Velocity Verlet moves them on VASP's forces, with no thermostat and a time step that keeps each move under about 0.1 Å. As bonds stretch, the electrons are solved again from spin-polarised starts, and a lower state is taken. A trial near the threshold then goes back to about where that state became the lower. The energy that it still gains is added to the outward motion of the kicked atoms and their ligands. A trial ends once the leading atom has turned back, or has come clear, with whatever it carries, by 2.5 Å more than the covalent radii's sum and at least 4 Å, or by 0.8 Å less once it's over the whole slab and pulled by under 0.2 eV/Å. One that does neither in 1.6 ps or 700 steps, or that nears the slab's next image, counts as not leaving. One that is clear counts as leaving if it has energy to spare. That is its kinetic energy along the normal, less the binding that remains and the numerical drift of the total energy, of which a hot molecule, or one with atoms that weren't kicked, is charged only its rise's share. The binding comes from the slab and the fragment calculated apart, each neutral and as it stands. Kicks are tried until one that takes it off and one that doesn't lie within 6%. That assumes that a stronger kick never does less, which can fail where the atom runs into others or can take them with it. Where that seemed likely, a weaker kick was tried too.", "limits": "This is one site and one direction, and counts only the first flight. What leaves is taken to be neutral, and the electrons stay in their lowest state that was found. Their total spin is free to change, which a real flight may be too quick for, and would then cost more. There are no vibrations, which would spread the threshold, and no spin–orbit coupling, which would lower it for a heavy open-shell atom. It isn't the ion energy at which sputtering begins, since an ion passes on only part of its energy, and that has to be turned outwards.", "check_against_measurements": "Three thresholds in r²SCAN were checked against electron-beam damage. A threshold's largest part is the energy to free an atom, which was checked by 24 elements' cohesive energies, without zero-point or spin–orbit terms. In r²SCAN those are a mean of 0.36 eV (6%) off, and the differences between elements 0.51 eV (25%), of which 94% have the right sign. The three thresholds meet the marks that were set beforehand, and those differences miss theirs, of 20%. Neither check has a surface of this sort, so it's unchecked.", "slab": "Hf₃₆Br₁₄H₁₄O₇₂, over 131 Å². The slab was cut from the bulk crystal, with 3 trilayers, of which the lowest is held. Its back is bare and relaxed. The modified layer is the lowest, in r²SCAN+rVV10 in our DFT code, of those that learned potentials proposed after 12,599 trial structures. A plasma leaves a layer that is less ordered, and often thicker. Its lattice is r²SCAN+rVV10's, from our DFT code. Its free atoms were relaxed in r²SCAN in VASP, to a largest force of 0.03 eV/Å.", "threshold_in_r²SCAN": {"eV": 5.96, "between_eV": [5.806, 6.125], "found": "where the spare energy vanishes, by interpolation", "the_O_leaves_just_above_it_as": "H₃O", "ratio_to_the_frozen_removal_energy": 1.09}, "the_kicked_atoms": {"about": "In r²SCAN, before the kick. Bonds are judged by distance, up to 1.25 times the covalent radii's sum, but none is counted between a compound's cations, and only one for an H on a non-metal. Bader's charges scatter by about 0.1 e between like atoms.", "kicked_mass_Da": 19.0, "depth_of_the_O_under_the_highest_atom_Å": 1.57, "bonds_to_the_rest_Å": "none", "bonds_within_the_group_Å": {"O–H": [0.99, 1.01, 1.04]}, "nearest_contact": "H–Br, at 1.98 Å. With no bond by that rule, it may still be held by its charge or by hydrogen bonds.", "in_the_way": "Going straight, a kicked H would pass 1.68 Å from Br 112. They're 1.98 Å apart at rest, and their covalent radii sum to 1.51.", "Bader_charges_e": {"the_kicked_O": -1.36, "the_whole_group": 0.69}, "the_slab's_gap_on_these_k_points_eV": 3.72}, "frozen_removal_energy": {"about": "The energy to take the kicked atoms far away with every atom frozen, theirs and the slab's, as single points on the r²SCAN structure. The slab and the free atoms are each neutral, and each the lowest that a few starting spins led to. The other methods start from r²SCAN's electronic states, and only rVV10 has long-range dispersion. Nothing relaxes, so it's more than a desorption energy.", "eV": {"r²SCAN": 5.48, "r²SCAN+rVV10": 5.62, "PBEsol": 5.31, "RPBE": 4.65, "HSE06": 5.68}, "the_methods": "agree that it costs energy", "spread_eV": 1.03, "spread_%_of_r²SCAN's": 18.7, "moments_in_r²SCAN_μB": {"free H₃O": 1, "the slab that is left": 1.0}}, "trials_in_r²SCAN": [{"kick_eV": 2.903, "outcome": "the O turned back", "after_fs": 174, "steps_calculated": 120, "highest_rise_of_the_group's_centre_Å": 4.34, "drift_of_the_total_energy_%_of_the_kick": 7.2}, {"kick_eV": 5.806, "outcome": "H₃O comes clear, but would fall back", "after_fs": 86, "steps_calculated": 77, "highest_rise_of_the_group's_centre_Å": 5.33, "kinetic_energy_along_the_normal_eV": 2.22, "binding_that_remains_eV": 2.26, "spare_eV": -0.18, "drift_of_the_total_energy_%_of_the_kick": 2.5}, {"kick_eV": 6.125, "outcome": "H₃O leaves", "after_fs": 84, "steps_calculated": 77, "highest_rise_of_the_group's_centre_Å": 5.39, "kinetic_energy_along_the_normal_eV": 2.5, "binding_that_remains_eV": 2.15, "spare_eV": 0.2, "drift_of_the_total_energy_%_of_the_kick": 2.5}, {"kick_eV": 6.532, "outcome": "H₃O leaves", "after_fs": 78, "steps_calculated": 75, "highest_rise_of_the_group's_centre_Å": 5.26, "kinetic_energy_along_the_normal_eV": 2.97, "binding_that_remains_eV": 2.29, "spare_eV": 0.53, "drift_of_the_total_energy_%_of_the_kick": 2.3}, {"kick_eV": 7.975, "outcome": "H₃O leaves", "after_fs": 67, "steps_calculated": 75, "highest_rise_of_the_group's_centre_Å": 5.19, "kinetic_energy_along_the_normal_eV": 4.37, "binding_that_remains_eV": 2.3, "spare_eV": 1.89, "drift_of_the_total_energy_%_of_the_kick": 2.2}], "the_slowest_flight_that_left": {"about": "In r²SCAN, after the kick of 6.125 eV. The rise, the kinetic energy and the pull are along the normal, for the centre of mass of the kicked atoms with any ligands that hung on them, less any that have broken away. Their moment is that within the PAW spheres, which hold only part of it.", "columns": ["fs", "rise_Å", "kinetic_energy_eV", "the_cell's_potential_energy_eV", "pull_back_eV_per_Å", "moment_μB"], "rows": [[6.71, 0.53, 5.86, 0.28, 0.95, 0.0], [13.71, 1.05, 5.33, 0.72, 0.95, 0.0], [20.67, 1.56, 4.99, 0.79, 0.43, 0.0], [27.59, 2.04, 4.75, 0.81, 0.6, 0.0], [34.38, 2.51, 4.43, 1.05, 0.83, 0.0], [42.41, 3.03, 4.02, 1.67, 0.78, 0.0], [50.57, 3.54, 3.65, 2.27, 0.73, 0.0], [58.52, 4.01, 3.32, 2.72, 0.63, 0.0], [68.17, 4.56, 2.98, 3.12, 0.6, 0.0], [76.78, 5.02, 2.71, 3.34, 0.54, 0.0]], "hardest_pull_eV_per_Å": 1.06, "at_a_rise_of_Å": 0.88, "as_H₃O_comes_clear": {"angle_from_the_normal_deg": 4, "kinetic_energy_of_its_sideways_motion_eV": 0.01, "kinetic_energy_of_its_rotation_and_vibration_eV": 0.07, "kinetic_energy_of_the_slab_eV": 0.18, "largest_move_of_an_atom_of_the_slab_Å": 0.69}}, "tests_of_the_method": {"The frozen removal energy in r²SCAN on a shifted 2×2 mesh": {"eV": 5.48, "difference_eV": 0.0, "difference_%": 0.0}}, "structure": {"about": "In Å, with atoms counted from 0.", "cell": [[11.87, 0.0, 0.0], [-4.945, 11.033, 0.0], [0.0, 0.0, 28.3]], "symbols": ["O", "O", "O", "O", "O", "O", "O", "O", "O", "Hf", "Hf", "Hf", "O", "O", "O", "Hf", "Hf", "Hf", "Hf", "Hf", "Hf", "O", "O", "O", "Hf", "Hf", "Hf", "O", "O", "O", "O", "O", "O", "O", "O", "O", "O", "O", "O", "Hf", "O", "Hf", "Hf", "O", "Hf", "O", "O", "O", "O", "O", "O", "Hf", "O", "Hf", "Hf", "O", "Hf", "O", "O", "H", "H", "O", "O", "O", "Hf", "O", "Hf", "Hf", "O", "Hf", "O", "O", "O", "O", "O", "O", "Hf", "O", "Hf", "Hf", "O", "Hf", "O", "O", "O", "O", "O", "Hf", "O", "Hf", "Hf", "O", "Hf", "O", "O", "O", "O", "O", "O", "Hf", "O", "Hf", "Hf", "O", "Hf", "O", "O", "O", "H", "Br", "Br", "Br", "Br", "H", "H", "Br", "Br", "Br", "Br", "Br", "H", "O", "O", "H", "Br", "H", "Br", "H", "H", "H", "H", "Br", "Br", "H", "Br", "H"], "positions": [[-3.286, 10.529, 2.0], [2.319, 6.852, 2.0], [7.924, 3.174, 2.0], [4.985, 4.093, 2.448], [10.59, 0.416, 2.448], [-0.62, 7.771, 2.448], [4.385, 0.5, 2.553], [5.045, 7.855, 2.553], [-1.22, 4.177, 2.553], [-1.768, 9.662, 2.904], [3.837, 5.984, 2.904], [9.442, 2.306, 2.904], [2.559, 4.306, 2.949], [8.164, 0.628, 2.949], [-3.046, 7.983, 2.949], [3.79, 2.556, 3.16], [4.451, 9.911, 3.16], [-1.815, 6.234, 3.16], [0.645, 3.773, 3.445], [6.25, 0.095, 3.445], [6.91, 7.45, 3.445], [1.771, 1.988, 3.136], [2.431, 9.343, 3.136], [8.036, 5.665, 3.136], [0.579, 0.316, 3.425], [1.239, 7.671, 3.425], [6.844, 3.994, 3.425], [5.826, 2.098, 3.943], [6.486, 9.454, 3.943], [0.221, 5.776, 3.943], [0.09, 9.564, 4.154], [5.695, 5.886, 4.154], [-0.571, 2.208, 4.154], [-2.697, 10.416, 4.492], [2.908, 6.738, 4.492], [8.513, 3.06, 4.492], [3.729, 2.899, 5.12], [1.026, 3.84, 5.496], [0.231, 0.285, 5.728], [5.479, 2.028, 6.041], [4.22, 0.419, 6.192], [0.369, 9.616, 6.28], [-2.681, 10.867, 6.445], [-1.556, 9.048, 6.533], [2.79, 3.778, 6.74], [1.769, 1.843, 7.044], [1.625, 5.597, 7.239], [4.469, 2.851, 7.6], [0.469, 10.097, 8.34], [-2.375, 10.933, 8.538], [2.478, 3.732, 8.859], [1.472, 1.69, 9.127], [0.225, 0.131, 9.34], [1.95, 5.673, 9.413], [4.496, 3.154, 9.642], [5.671, 1.411, 9.723], [-0.707, 10.859, 9.822], [-1.516, 8.921, 9.751], [3.246, 1.626, 10.101], [6.35, -4.542, 15.604], [-4.103, -1.814, 15.297], [9.335, -0.788, 5.122], [6.643, 0.154, 5.501], [5.844, -3.394, 5.731], [11.089, -1.651, 6.032], [9.827, -3.266, 6.229], [5.979, 5.938, 6.297], [2.932, 7.16, 6.469], [4.055, 5.348, 6.559], [8.395, 0.107, 6.746], [7.4, -1.872, 7.06], [7.225, 1.921, 7.251], [10.095, -0.809, 7.588], [6.011, 6.373, 8.386], [3.253, 7.164, 8.623], [8.06, 0.053, 8.85], [7.091, -1.979, 9.118], [5.843, -3.526, 9.452], [7.546, 2.013, 9.417], [10.148, -0.51, 9.605], [11.326, -2.245, 9.738], [5.006, 7.293, 9.907], [4.035, 5.31, 10.226], [8.864, -2.023, 10.077], [14.939, -4.465, 5.116], [12.236, -3.515, 5.499], [11.435, -7.08, 5.733], [16.689, -5.32, 6.039], [15.423, -6.933, 6.227], [11.581, 2.266, 6.275], [8.521, 3.495, 6.456], [9.653, 1.677, 6.551], [14.002, -3.566, 6.732], [12.978, -5.537, 7.032], [12.848, -1.744, 7.235], [15.705, -4.438, 7.58], [11.652, 2.726, 8.337], [8.83, 3.515, 8.576], [13.588, -3.671, 8.802], [12.686, -5.668, 9.123], [11.377, -7.225, 9.338], [13.257, -1.68, 9.371], [15.689, -4.081, 9.607], [16.865, -5.917, 9.602], [10.562, 3.63, 9.779], [9.747, 1.56, 10.004], [14.477, -5.679, 10.063], [6.711, -5.333, 11.546], [11.396, -10.8, 15.753], [2.959, 1.222, 14.947], [1.597, 5.14, 15.147], [7.047, 1.277, 14.949], [1.184, 8.864, 16.347], [9.769, 1.466, 10.992], [3.568, 1.955, 13.831], [6.11, -1.05, 11.556], [10.864, 6.908, 12.365], [-2.867, 10.369, 11.81], [8.204, 3.019, 11.85], [12.319, 2.672, 11.524], [4.611, -1.963, 15.094], [-3.247, -1.533, 14.776], [3.744, -1.88, 14.531], [11.632, -1.706, 13.84], [7.231, 8.56, 14.927], [-3.087, -2.152, 13.994], [4.612, 3.297, 12.379], [3.778, -2.422, 13.687], [3.473, -0.934, 14.398], [-3.367, -0.609, 14.454], [5.824, -5.129, 11.938], [4.063, 7.309, 12.646], [10.291, -0.272, 12.333], [2.444, 6.131, 12.136], [11.921, -4.716, 11.479], [4.107, 5.089, 11.192]], "held_atoms": [0, 1, 2, 3, 4, 5, 6, 7, 8, 9, 10, 11, 12, 13, 14, 15, 16, 17, 18, 19, 20, 21, 22, 23, 24, 25, 26, 27, 28, 29, 30, 31, 32, 33, 34, 35], "kicked_atoms": [121, 60, 125, 129], "direction_of_the_kick": [0, 0, 1], "moves_of_over_0.2_Å_by_the_end_of_the_trial_at_6.125_eV": {"H 60": [0.97, 0.45, 4.08], "H 108": [-0.51, 0.46, -0.13], "Br 112": [-0.16, -0.08, 0.2], "O 121": [0.72, 0.23, 5.41], "H 123": [-0.48, -0.12, 0.23], "H 125": [1.26, 0.15, 6.1], "H 128": [0.14, 0.01, -0.21], "H 129": [1.31, 0.17, 5.67]}}, "notes_on_the_results": {"doubts": ["The H₃O is an ion on the surface, by its Bader charge, and what leaves is taken to be neutral. Unless a proton moves, much of the threshold is the cost of moving an electron."]}, "run_times": ["r²SCAN relaxation in VASP (136 atoms): 2,350 s on 32 vCPUs (Intel Xeon).", "single point in VASP (r²SCAN), 8 runs (132 to 136 atoms): 138 to 1,115 s each on 32 vCPUs (AMD EPYC, Intel Xeon).", "single points of a free atom or molecule in VASP, in several spin states (r²SCAN), 5 runs (4 atoms): 41 to 119 s each on 16 vCPUs (AMD EPYC, Intel Xeon).", "a leg of a r²SCAN trajectory in VASP, 8 runs (136 atoms): 1,635 to 4,653 s each on 32 vCPUs (AMD EPYC, Intel Xeon).", "single points in VASP (r²SCAN, r²SCAN+rVV10, PBEsol, RPBE), 2 runs (132 to 136 atoms): 272 to 911 s each on 32 vCPUs (AMD EPYC, Intel Xeon).", "single points of a free atom or molecule in VASP, in several spin states (r²SCAN, r²SCAN+rVV10, PBEsol, RPBE) (4 atoms): 60 s on 16 vCPUs (Intel Xeon).", "r²SCAN single point in VASP, with Bader's charges by critic2 (136 atoms): 245 s on 32 vCPUs (AMD EPYC).", "single points in VASP (r²SCAN, HSE06), 2 runs (132 to 136 atoms): 1,063 to 3,317 s each on 32 vCPUs (AMD EPYC, Intel Xeon).", "single points of a free atom or molecule in VASP, in several spin states (r²SCAN, HSE06) (4 atoms): 82 s on 16 vCPUs (Intel Xeon)."]}